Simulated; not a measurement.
{"formula": "Cu3SbS3", "space_group": "P2_12_12_1", "property": "infrared spectrum", "method": {"name": "r²SCAN, from the harmonic vibrations at Γ and the Born charges", "program": "dft", "known_error": "In our tests of r²SCAN on 200 measured infrared and Raman lines of 41 crystals, half of the frequencies were within 1.6% and nine in ten within 7%, soft ones worst, but no intensity was compared with a measurement."}, "notes": ["By symmetry, the optical modes are 21A, seen in Raman spectra alone; and 20B1 + 20B2 + 20B3, seen in both Raman and infrared spectra.", "Only a few kinds of bond are examined in naming a mode's motion, so it may also stretch others.", "The lines are at their harmonic, transverse frequencies. Stability away from Γ wasn't calculated. Intensities are areas, averaged over directions and for a mole of the formula as it's written. A relative one has the largest as 100, and is null where symmetry forbids the line. Brackets give the direction of the field that is absorbed. Only the main shares of the kinetic energy are given.", "The values leave out spin–orbit coupling.", "The remaining notes are on the crystal's structure and ground state.", "r²SCAN puts Cu's and Ag's filled d levels too high, so such a compound's gap is typically 0.6 to 1.1 eV too narrow, and can close."], "values": {"infrared_active_lines": 60, "strongest_line_cm-1": 276, "its_intensity_km_per_mol": 294, "total_intensity_km_per_mol": 1025, "highest_polar_longitudinal_frequency_cm-1": 349, "lines": [{"frequency_cm-1": 36, "symmetry": "A", "relative_intensity": null, "raman_active": true, "kinetic_energy": "Cu 47%, Sb 36%, S 17%"}, {"frequency_cm-1": 42, "symmetry": "B1 (∥ c)", "relative_intensity": 0, "raman_active": true, "kinetic_energy": "Cu 72%, S 20%"}, {"frequency_cm-1": 47, "symmetry": "B2 (∥ b)", "relative_intensity": 0, "raman_active": true, "kinetic_energy": "Cu 67%, S 19%"}, {"frequency_cm-1": 50, "symmetry": "B3 (∥ a)", "relative_intensity": 0, "raman_active": true, "kinetic_energy": "Cu 89%"}, {"frequency_cm-1": 52, "symmetry": "A", "relative_intensity": null, "raman_active": true, "kinetic_energy": "Cu 76%"}, {"frequency_cm-1": 58, "symmetry": "B1 (∥ c)", "relative_intensity": 0, "raman_active": true, "kinetic_energy": "Cu 65%, Sb 20%"}, {"frequency_cm-1": 58, "symmetry": "B3 (∥ a)", "relative_intensity": 0, "raman_active": true, "kinetic_energy": "Cu 73%"}, {"frequency_cm-1": 60, "symmetry": "A", "relative_intensity": null, "raman_active": true, "kinetic_energy": "Cu 66%, Sb 20%"}, {"frequency_cm-1": 61, "symmetry": "A", "relative_intensity": null, "raman_active": true, "kinetic_energy": "Cu 71%, Sb 19%"}, {"frequency_cm-1": 61, "symmetry": "B2 (∥ b)", "relative_intensity": 0, "raman_active": true, "kinetic_energy": "Cu 72%"}, {"frequency_cm-1": 63, "symmetry": "B2 (∥ b)", "relative_intensity": 0, "raman_active": true, "kinetic_energy": "Cu 50%, Sb 38%"}, {"frequency_cm-1": 63, "symmetry": "B3 (∥ a)", "relative_intensity": 0, "raman_active": true, "kinetic_energy": "Cu 83%"}, {"frequency_cm-1": 65, "symmetry": "A", "relative_intensity": null, "raman_active": true, "kinetic_energy": "Cu 54%, Sb 26%, S 20%"}, {"frequency_cm-1": 66, "symmetry": "B1 (∥ c)", "relative_intensity": 0, "raman_active": true, "kinetic_energy": "Sb 50%, Cu 33%, S 17%"}, {"frequency_cm-1": 70, "symmetry": "B2 (∥ b)", "relative_intensity": 0, "raman_active": true, "kinetic_energy": "Sb 48%, Cu 38%"}, {"frequency_cm-1": 71, "symmetry": "B3 (∥ a)", "relative_intensity": 0, "raman_active": true, "kinetic_energy": "Cu 52%, Sb 32%, S 16%"}, {"frequency_cm-1": 72, "symmetry": "A", "relative_intensity": null, "raman_active": true, "kinetic_energy": "Cu 66%, S 17%, Sb 16%"}, {"frequency_cm-1": 74, "symmetry": "B1 (∥ c)", "relative_intensity": 0, "raman_active": true, "kinetic_energy": "Cu 72%, Sb 18%"}, {"frequency_cm-1": 75, "symmetry": "A", "relative_intensity": null, "raman_active": true, "kinetic_energy": "Sb 47%, Cu 35%, S 17%"}, {"frequency_cm-1": 77, "symmetry": "B3 (∥ a)", "relative_intensity": 0, "raman_active": true, "kinetic_energy": "Sb 46%, Cu 40%"}, {"frequency_cm-1": 78, "symmetry": "B2 (∥ b)", "relative_intensity": 0, "raman_active": true, "kinetic_energy": "Cu 69%, Sb 20%"}, {"frequency_cm-1": 82, "symmetry": "B1 (∥ c)", "relative_intensity": 2, "raman_active": true, "kinetic_energy": "Cu 62%, Sb 23%"}, {"frequency_cm-1": 82, "symmetry": "B3 (∥ a)", "relative_intensity": 0, "raman_active": true, "kinetic_energy": "Cu 49%, Sb 35%, S 16%"}, {"frequency_cm-1": 83, "symmetry": "A", "relative_intensity": null, "raman_active": true, "kinetic_energy": "Cu 61%, Sb 28%"}, {"frequency_cm-1": 85, "symmetry": "B3 (∥ a)", "relative_intensity": 0, "raman_active": true, "kinetic_energy": "Cu 56%, S 27%, Sb 18%"}, {"frequency_cm-1": 89, "symmetry": "B1 (∥ c)", "relative_intensity": 0, "raman_active": true, "kinetic_energy": "Cu 75%"}, {"frequency_cm-1": 89, "symmetry": "B2 (∥ b)", "relative_intensity": 0, "raman_active": true, "kinetic_energy": "Sb 50%, Cu 41%"}, {"frequency_cm-1": 97, "symmetry": "B3 (∥ a)", "relative_intensity": 0, "raman_active": true, "kinetic_energy": "Cu 57%, S 21%, Sb 21%"}, {"frequency_cm-1": 98, "symmetry": "A", "relative_intensity": null, "raman_active": true, "kinetic_energy": "Cu 76%"}, {"frequency_cm-1": 99, "symmetry": "B1 (∥ c)", "relative_intensity": 0, "raman_active": true, "kinetic_energy": "Cu 58%, Sb 31%"}, {"frequency_cm-1": 99, "symmetry": "B2 (∥ b)", "relative_intensity": 0, "raman_active": true, "kinetic_energy": "Cu 81%"}, {"frequency_cm-1": 107, "symmetry": "B3 (∥ a)", "relative_intensity": 0, "raman_active": true, "kinetic_energy": "Cu 93%"}, {"frequency_cm-1": 109, "symmetry": "B2 (∥ b)", "relative_intensity": 0, "raman_active": true, "kinetic_energy": "Cu 78%"}, {"frequency_cm-1": 112, "symmetry": "A", "relative_intensity": null, "raman_active": true, "kinetic_energy": "Cu 87%"}, {"frequency_cm-1": 115, "symmetry": "B1 (∥ c)", "relative_intensity": 0, "raman_active": true, "kinetic_energy": "Cu 72%, Sb 17%"}, {"frequency_cm-1": 125, "symmetry": "B1 (∥ c)", "relative_intensity": 0, "raman_active": true, "kinetic_energy": "Cu 70%, Sb 18%"}, {"frequency_cm-1": 129, "symmetry": "B2 (∥ b)", "relative_intensity": 0, "raman_active": true, "kinetic_energy": "Cu 87%"}, {"frequency_cm-1": 136, "symmetry": "B3 (∥ a)", "relative_intensity": 0, "raman_active": true, "kinetic_energy": "Cu 56%, Sb 28%, S 16%"}, {"frequency_cm-1": 138, "symmetry": "A", "relative_intensity": null, "raman_active": true, "kinetic_energy": "Cu 52%, Sb 26%, S 22%"}, {"frequency_cm-1": 141, "symmetry": "B1 (∥ c)", "relative_intensity": 3, "raman_active": true, "kinetic_energy": "Cu 76%, Sb 17%"}, {"frequency_cm-1": 146, "symmetry": "B2 (∥ b)", "relative_intensity": 0, "raman_active": true, "kinetic_energy": "Cu 81%"}, {"frequency_cm-1": 152, "symmetry": "B2 (∥ b)", "relative_intensity": 1, "raman_active": true, "kinetic_energy": "Cu 78%, Sb 16%"}, {"frequency_cm-1": 152, "symmetry": "A", "relative_intensity": null, "raman_active": true, "kinetic_energy": "Cu 81%"}, {"frequency_cm-1": 157, "symmetry": "B1 (∥ c)", "relative_intensity": 0, "raman_active": true, "kinetic_energy": "Cu 82%"}, {"frequency_cm-1": 162, "symmetry": "B3 (∥ a)", "relative_intensity": 0, "raman_active": true, "kinetic_energy": "Cu 80%"}, {"frequency_cm-1": 232, "symmetry": "B3 (∥ a)", "relative_intensity": 30, "raman_active": true, "kinetic_energy": "S 71%, Cu 27%", "motion": "stretches Cu–S"}, {"frequency_cm-1": 236, "symmetry": "B2 (∥ b)", "relative_intensity": 2, "raman_active": true, "kinetic_energy": "S 80%, Cu 20%", "motion": "stretches Cu–S"}, {"frequency_cm-1": 237, "symmetry": "B1 (∥ c)", "relative_intensity": 3, "raman_active": true, "kinetic_energy": "S 79%, Cu 19%", "motion": "stretches Cu–S"}, {"frequency_cm-1": 239, "symmetry": "A", "relative_intensity": null, "raman_active": true, "kinetic_energy": "S 70%, Cu 30%", "motion": "stretches Cu–S"}, {"frequency_cm-1": 246, "symmetry": "B1 (∥ c)", "relative_intensity": 21, "raman_active": true, "kinetic_energy": "S 67%, Cu 31%", "motion": "stretches Cu–S"}, {"frequency_cm-1": 249, "symmetry": "B2 (∥ b)", "relative_intensity": 6, "raman_active": true, "kinetic_energy": "S 76%, Cu 22%", "motion": "stretches Cu–S"}, {"frequency_cm-1": 250, "symmetry": "A", "relative_intensity": null, "raman_active": true, "kinetic_energy": "S 68%, Cu 21%", "motion": "stretches Cu–S"}, {"frequency_cm-1": 252, "symmetry": "B2 (∥ b)", "relative_intensity": 17, "raman_active": true, "kinetic_energy": "S 73%, Cu 24%", "motion": "stretches Cu–S"}, {"frequency_cm-1": 254, "symmetry": "B3 (∥ a)", "relative_intensity": 5, "raman_active": true, "kinetic_energy": "S 72%, Cu 23%", "motion": "stretches Cu–S"}, {"frequency_cm-1": 261, "symmetry": "B1 (∥ c)", "relative_intensity": 13, "raman_active": true, "kinetic_energy": "S 78%, Cu 19%", "motion": "stretches Cu–S"}, {"frequency_cm-1": 262, "symmetry": "A", "relative_intensity": null, "raman_active": true, "kinetic_energy": "S 83%, Cu 15%", "motion": "stretches Cu–S"}, {"frequency_cm-1": 266, "symmetry": "B3 (∥ a)", "relative_intensity": 0, "raman_active": true, "kinetic_energy": "S 84%", "motion": "stretches Cu–S"}, {"frequency_cm-1": 267, "symmetry": "A", "relative_intensity": null, "raman_active": true, "kinetic_energy": "S 82%", "motion": "stretches Cu–S"}, {"frequency_cm-1": 273, "symmetry": "B3 (∥ a)", "relative_intensity": 1, "raman_active": true, "kinetic_energy": "S 79%, Cu 17%", "motion": "stretches Cu–S"}, {"frequency_cm-1": 276, "symmetry": "B1 (∥ c)", "relative_intensity": 100, "raman_active": true, "kinetic_energy": "S 80%"}, {"frequency_cm-1": 283, "symmetry": "B3 (∥ a)", "relative_intensity": 30, "raman_active": true, "kinetic_energy": "S 81%", "motion": "stretches Cu–S"}, {"frequency_cm-1": 287, "symmetry": "A", "relative_intensity": null, "raman_active": true, "kinetic_energy": "S 83%", "motion": "stretches Cu–S"}, {"frequency_cm-1": 291, "symmetry": "B2 (∥ b)", "relative_intensity": 1, "raman_active": true, "kinetic_energy": "S 87%", "motion": "stretches Cu–S"}, {"frequency_cm-1": 292, "symmetry": "B1 (∥ c)", "relative_intensity": 14, "raman_active": true, "kinetic_energy": "S 81%", "motion": "stretches Cu–S"}, {"frequency_cm-1": 297, "symmetry": "A", "relative_intensity": null, "raman_active": true, "kinetic_energy": "S 84%", "motion": "stretches Cu–S"}, {"frequency_cm-1": 300, "symmetry": "A", "relative_intensity": null, "raman_active": true, "kinetic_energy": "S 84%", "motion": "stretches Cu–S"}, {"frequency_cm-1": 301, "symmetry": "B2 (∥ b)", "relative_intensity": 14, "raman_active": true, "kinetic_energy": "S 85%", "motion": "stretches Cu–S"}, {"frequency_cm-1": 305, "symmetry": "B3 (∥ a)", "relative_intensity": 4, "raman_active": true, "kinetic_energy": "S 83%", "motion": "stretches Cu–S"}, {"frequency_cm-1": 309, "symmetry": "B1 (∥ c)", "relative_intensity": 7, "raman_active": true, "kinetic_energy": "S 92%", "motion": "stretches Cu–S"}, {"frequency_cm-1": 310, "symmetry": "B3 (∥ a)", "relative_intensity": 33, "raman_active": true, "kinetic_energy": "S 85%"}, {"frequency_cm-1": 311, "symmetry": "B2 (∥ b)", "relative_intensity": 3, "raman_active": true, "kinetic_energy": "S 82%", "motion": "stretches Cu–S"}, {"frequency_cm-1": 314, "symmetry": "B2 (∥ b)", "relative_intensity": 2, "raman_active": true, "kinetic_energy": "S 90%", "motion": "stretches Cu–S"}, {"frequency_cm-1": 318, "symmetry": "B1 (∥ c)", "relative_intensity": 0, "raman_active": true, "kinetic_energy": "S 90%", "motion": "stretches Cu–S"}, {"frequency_cm-1": 322, "symmetry": "B3 (∥ a)", "relative_intensity": 4, "raman_active": true, "kinetic_energy": "S 84%"}, {"frequency_cm-1": 325, "symmetry": "A", "relative_intensity": null, "raman_active": true, "kinetic_energy": "S 89%"}, {"frequency_cm-1": 335, "symmetry": "B2 (∥ b)", "relative_intensity": 14, "raman_active": true, "kinetic_energy": "S 90%", "motion": "stretches Cu–S"}, {"frequency_cm-1": 340, "symmetry": "B3 (∥ a)", "relative_intensity": 2, "raman_active": true, "kinetic_energy": "S 86%", "motion": "stretches Cu–S"}, {"frequency_cm-1": 340, "symmetry": "A", "relative_intensity": null, "raman_active": true, "kinetic_energy": "S 84%", "motion": "stretches Cu–S"}, {"frequency_cm-1": 341, "symmetry": "B1 (∥ c)", "relative_intensity": 0, "raman_active": true, "kinetic_energy": "S 86%", "motion": "stretches Cu–S"}, {"frequency_cm-1": 343, "symmetry": "B2 (∥ b)", "relative_intensity": 1, "raman_active": true, "kinetic_energy": "S 86%", "motion": "stretches Cu–S"}, {"frequency_cm-1": 347, "symmetry": "B1 (∥ c)", "relative_intensity": 5, "raman_active": true, "kinetic_energy": "S 89%"}]}, "structure": {"cell": {"a": 6.503, "b": 8.031, "c": 10.268}, "sites": [["Cu", "4a", 0.0141, 0.0757, 0.0368], ["Cu", "4a", 0.0578, 0.6692, 0.0935], ["Cu", "4a", 0.1315, 0.8685, 0.4141], ["Sb", "4a", 0.1142, 0.7267, 0.7636], ["S", "4a", 0.1, 0.3164, 0.9263], ["S", "4a", 0.0988, 0.3379, 0.5553], ["S", "4a", 0.123, 0.0498, 0.2472]], "relaxed_in": "r²SCAN", "starting_structure": "a calculated one from the Materials Project"}, "ground_state": {"method": "r²SCAN", "program": "dft", "energy_above_hull_meV_per_atom": 39, "magnetic_order": "none"}, "notes_on_the_results": {"notes": ["The Born charges, as means over directions and each element's atoms, are 0.59 for Cu, 2.72 for Sb and −1.50 for S. A line's dipole needn't follow from the mean Born charges, since their principal values run from 0.22 to 0.82 for Cu, from 1.57 to 3.79 for Sb and from −2.79 to −0.68 for S."]}, "run_times": {"this_property": ["r²SCAN DFPT Γ-point phonons, permittivity and Born charges with their ground state (28 atoms, 54 k-points, further k-points of its own for the field's response): 14 s on one H100 GPU."]}}